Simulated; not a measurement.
{"step": "SiO* → O* + Si*", "face": "CoSi(100)", "about": "Part of a survey of atoms and small clusters of C, B, Si and P, some with N or O, which a precursor or co-reactant might leave in the thermal atomic layer deposition of CoSi on itself. The slab was cut from the crystal at rev-vdW-DF2's lattice (a = 4.419 Å), and is 7.5 Å thick, with its lowest 50% of atoms held and Co and Si outermost. In rev-vdW-DF2 it had the lowest surface energy, by only 1 to 3%, of 29 endings of 6 low-index faces that aren't polar, each in its smallest cell, at chemical potentials midway between those of the film's equilibria with its two neighbouring solids. In rev-vdW-DF2's tests of this slab with Cl, CO and an adatom, a finer k-mesh than the energies' moved an energy of adsorption by up to 0.008 eV (0.5%), a wider cell (where the site was the same) by 0.005 eV (0.3%), and more held layers by 0.01 eV (0.7%), where the percentages are of those energies' mean size. The clean slab has no moment in rev-vdW-DF2, but r²SCAN+rVV10 has a magnetic state that is 20 meV an atom lower, which isn't used.", "method": "Plane-wave PAW DFT in our DFT code. rev-vdW-DF2 made the structures and vibrations, from starts that learned potentials proposed, and r²SCAN+rVV10, optB88-vdW and RPBE are single points on those structures. optB88-vdW is close kin to rev-vdW-DF2, so their agreement shows little, and RPBE has no dispersion, so it binds large fragments too weakly. A star marks what is adsorbed. Each fragment is alone in its cell on a clean face, where a film that grows is crowded and rough. Energies are electronic, with no zero-point energy unless they say so. The slab is Co48Si48, with its lowest 48 atoms held, in a cell of 1.17 nm² by 22.5 Å, with a dipole correction. Its k-mesh is 2×2 shifted for structures and 3×3 for energies, which are extrapolated from a Gaussian smearing of 0.2 eV. Each energy had a search for lower electronic states. rev-vdW-DF2's also tested for a magnet, and the other methods have spin only where it found one. Wavenumbers are with the slab held still, so by the reduced mass the stretch of a bond to one of its atoms is too low, by up to about half where that atom is much the lighter. Reactants and products are each at their lowest found, and apart, from runs that aren't among those timed here. Free molecules and solids were relaxed in rev-vdW-DF2 too, in cells and meshes of their own, and each method has one cutoff for them and the slab. Atoms count as bonded within 1.22 times the sum of their covalent radii plus 0.1 Å, and hollows of different stacking aren't told apart.", "search": "The learned potential PET-MAD began 18 scans and 40 guesses with the bonds half made, and refined the lowest, which it also tried at 24 other places. Another learned potential climbed from 32 copies of the lowest tops. DFT tried 3 of the lowest paths, and a lower one may exist. Moves between sites and conformers are taken to be faster than the step. One calculator jumped between all these structures, which is the likely cause of any warning on its trajectory's energy.", "known_errors": ["Against 15 barriers of small molecules on Ru, Rh, Ir and NiAl, derived from measurements (three are those of functionals that match molecular beams, one of them RPBE), the mean absolute error was 0.41 eV (46% of the mean size) in rev-vdW-DF2, 0.50 (55%) in r²SCAN+rVV10, 0.35 (39%) in optB88-vdW and 0.16 (18%) in RPBE. On average rev-vdW-DF2 put the 7 from the gas 0.56 eV (77%) too low, the 5 splittings on the surface 0.29 eV (31%) too low and the 3 recombinations 0.28 eV (22%) too high. In rev-vdW-DF2, 29 differences between them of over 0.2 eV (0.87 on average) were 58% off, and 86% had the right sign. So rev-vdW-DF2 missed our pass mark (0.2 eV and 25%, with differences under 50% off and 85% right in sign). RPBE met it. Trends between faces are barely tested. No measured case had a halogen, a precursor or a large ligand, or was on Mo or a silicide.", "No measured case had B, Si, P, a bare cluster or a C–C scission, and the error in an energy of formation grows with each atom.", "A random 162 steps were searched again on PET-MAD alone, about three times as hard and from another seed. In rev-vdW-DF2 its top was over 0.1 eV lower (about 14% of a typical barrier) in 24, and that much higher in 11. Only 10 of the lower ones were converged saddles that lead to the products, and those were at most 0.5 eV lower.", "As a test of the program alone, VASP made r²SCAN+rVV10 single points on the same structures for 1099 steps of smaller fragments without spin. Its barriers differed from our DFT code's by a mean 0.004 eV (0.6% of their mean size), and by at most 0.03."], "outcome": "The top is a saddle that was converged on DFT's forces, with a negative curvature along its mode. DFT relaxations from its two sides gave the structures before and after it. Those could stop at 0.05 eV/Å, so either may be a shelf and no true minimum.", "top_above_the_reactants_eV": {"rev-vdW-DF2": 0.58, "r²SCAN+rVV10": 0.68, "optB88-vdW": 0.56, "RPBE": 0.49, "range": "0.19 eV, 33% of their mean size (0.12 eV without RPBE)"}, "top_above_the_free_molecule_eV": {"rev-vdW-DF2": -1.97, "r²SCAN+rVV10": -2.36, "optB88-vdW": -1.85, "RPBE": -1.47, "range": "0.89 eV, 47% of their mean size (0.51 eV without RPBE)", "signs": "agree"}, "reaction_energy_eV": {"rev-vdW-DF2": 0.48, "r²SCAN+rVV10": 0.56, "optB88-vdW": 0.46, "RPBE": 0.5, "range": "0.10 eV, 20% of their mean size (0.10 eV without RPBE)", "signs": "agree"}, "rates": {"about": "By transition-state theory, at kT/h over the highest in free energy of the top and the two sides, with no tunnelling, diffusion or count of equivalent paths. Where two fragments meet, a constant is per site, and is to be multiplied by both coverages. The adsorbate's atoms vibrate harmonically on a rigid slab, with imaginary modes and those under 50 cm⁻¹ raised to that, which understates the entropy of what is loosely bound.", "°C": [200, 300, 400], "forward": {"rev-vdW-DF2_zero_point_change_to_the_top_eV": -0.02, "rev-vdW-DF2_prefactor_over_the_top_at_300_°C_per_s": "5.1e+12", "log10_rate_constant_per_s": {"rev-vdW-DF2": [6.7, 7.8, 8.6], "r²SCAN+rVV10": [5.7, 6.9, 7.8], "optB88-vdW": [6.9, 8.0, 8.7], "RPBE": [7.7, 8.6, 9.3], "range": [2.0, 1.7, 1.5], "range_without_RPBE": [1.2, 1.1, 0.9]}}, "backward": {"rev-vdW-DF2_zero_point_change_to_the_top_eV": -0.01, "rev-vdW-DF2_prefactor_over_the_top_at_300_°C_per_s": "5.3e+12", "log10_rate_constant_per_s": {"rev-vdW-DF2": [11.8, 12.0, 12.1], "r²SCAN+rVV10": [11.6, 11.8, 12.0], "optB88-vdW": [11.7, 11.9, 12.0], "RPBE": [13.0, 13.0, 13.0], "range": [1.4, 1.2, 1.0], "range_without_RPBE": [0.2, 0.2, 0.1]}}, "from_the_gas": {"about": "Of an ideal gas that is trapped at every collision, and then either leaves or takes this step, on 15 sites a nm².", "collisions_per_site_and_s_at_10_Pa": [12000.0, 11000.0, 10000.0], "log10_chance_per_collision": {"rev-vdW-DF2": [0.0, 0.0, 0.0], "r²SCAN+rVV10": [0.0, 0.0, 0.0], "optB88-vdW": [0.0, 0.0, 0.0], "RPBE": [0.0, 0.0, 0.0], "range": [0.0, 0.0, 0.0], "range_without_RPBE": [0.0, 0.0, 0.0]}}}, "in_rev-vdW-DF2": {"apart": {"SiO*": "O to 1 Si; Si to 2 Co and 3 Si", "O*": "O to 1 Co and 2 Si", "Si*": "Si to 3 Co and 2 Si"}, "along_the_path": {"before": {"eV_against_the_top_on_the_structures_mesh": -0.37, "parting_O1–Si2_Å": 1.82, "bonded": "O to 1 Co and 1 Si; Si to 2 Co and 1 Si"}, "top": {"eV_against_the_top_on_the_structures_mesh": 0.0, "parting_O1–Si2_Å": 2.83, "bonded": "O to 1 Co and 1 Si; Si to 2 Co and 3 Si"}, "after": {"eV_against_the_top_on_the_structures_mesh": 0.0, "parting_O1–Si2_Å": 3.33, "bonded": "O to 1 Co and 1 Si; Si to 2 Co and 2 Si"}}, "at_the_top": {"bonds_to_the_slab_Å": {"O1–Si(s)": [1.65], "O1–Co(s)": [1.89], "Si2–Co(s)": [2.31, 2.42], "Si2–Si(s)": [2.56, 2.59, 2.8]}, "bader_charge_e": -1.02, "bader_charges_e": {"O1": -1.32, "Si2": 0.31}, "work_function_eV": {"clean": 4.79, "with_it": 5.1}, "d_band_centre_of_the_bonded_atoms_when_clean_eV": -1.15, "moment_of_the_cell_μB": 0.57, "largest_move_of_a_slab_atom_Å": 0.17, "wavenumbers_cm-1": "27i 149 173 286 387 659", "structure_Å": "O1 0.00 0.00 1.29; Si2 2.83 0.11 1.31; Si(s) 0.56 -0.97 0.08; Co(s) -0.49 1.36 0.07; Co(s) 2.05 0.65 -0.92; Si(s) 4.26 -0.28 -0.77; Si(s) 3.65 2.24 0.09; Co(s) 2.74 -1.77 -0.03"}}, "notes": ["No barrier was sought between the gas and its adsorbed state."], "doubts": ["Some of these results are doubtful; see the notes after them."], "notes_on_the_results": {"doubts": ["The top has a moment, but r²SCAN+rVV10 would make the whole slab a magnet. So that method ran without spin, and its energy includes rev-vdW-DF2's change with spin, of -0.01 eV."]}, "run_times": ["a search for a fragment's poses with the learned potential PET-MAD (98 atoms): 202 s on 16 vCPUs (AMD EPYC).", "a search for a step's saddles with the learned potential PET-MAD (98 atoms): 811 s on 16 vCPUs (AMD EPYC).", "rev-vdW-DF2 search for a saddle and its ends in our DFT code, with the learned potential PET-MAD choosing the steps (98 atoms): 770 s on 16 vCPUs (AMD EPYC).", "rev-vdW-DF2 relaxation of a slab in our DFT code (96 atoms): 26 s on 16 vCPUs (AMD EPYC).", "rev-vdW-DF2 single point on a slab in our DFT code, with a search for lower electronic states, 4 runs (96 to 98 atoms): 20 to 565 s each on 16 vCPUs (AMD EPYC).", "r²SCAN+rVV10 single point on a slab in our DFT code, with a search for lower electronic states, 2 runs (96 to 98 atoms): 116 to 140 s each on 16 vCPUs (AMD EPYC).", "optB88-vdW single point on a slab in our DFT code, with a search for lower electronic states, 2 runs (96 to 98 atoms): 38 to 1,725 s each on 16 vCPUs (AMD EPYC).", "RPBE single point on a slab in our DFT code, with a search for lower electronic states, 2 runs (96 to 98 atoms): 33 to 639 s each on 16 vCPUs (AMD EPYC).", "searches for saddles and their ends with a learned potential, and not DFT (98 atoms): 15 s on one shared H100.", "rev-vdW-DF2 force constants of an adsorbate by finite differences in our DFT code (98 atoms): 351 s on 16 vCPUs (Intel Xeon)."]}